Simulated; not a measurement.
{"formula": "YWGe3", "space_group": "P6_3/mmc", "property": "core-level shift in X-ray photoemission", "of": {"line": "Y 3d", "reference": "yttrium, in space group 194"}, "method": {"name": "r²SCAN without spin–orbit coupling, with a core electron lifted to the Fermi level on one atom in a supercell of 60 atoms, and the valence electrons relaxed (ΔSCF). Our own script subtracts the reference crystal's result", "program": "VASP 6.6.1", "known_error": "In our tests on 43 lines of metals it missed the measured shifts by 0.3 eV on average, and Pd's and Pt's in intermetallics were about 0.6 too high."}, "notes": ["A positive shift is a higher binding energy than the reference's. The initial-state part is from the level's depth in the ground state, and the screening part is positive where the hole is screened less well than in the reference. Satellites, vibrations and surfaces are left out.", "The level's depth is from the crystal's own cell, and the screening part from two runs of the supercell with the same settings, with the hole and without. There the hole's atom is a species of its own, and the others may have softer PAW files.", "The reference was calculated at its measured structure."], "structure": {"cell": {"a": 6.229, "c": 5.626}, "sites": [["Y", "2c", "1/3", "2/3", 0.25], ["W", "2a", 0, 0, 0], ["Ge", "6h", 0.7997, 0.5994, 0.25]], "relaxed_in": "r²SCAN", "starting_structure": "a guess, made by putting other elements into a known structure and scaling its cell"}, "values": {"binding_energy_from_the_fermi_level_eV": 157.35, "binding_energy_shift_eV": 1.55, "initial_state_part_eV": 1.39, "screening_part_eV": 0.16, "counted_from": "the Fermi level", "reference_counted_from": "the Fermi level"}, "ground_state": {"method": "r²SCAN", "program": "our DFT code", "energy_above_hull_meV_per_atom": 181, "magnetic_order": "none"}, "run_times": {"this_property": ["VASP, r²SCAN ground state with its core levels, 2 runs: 54 s (2 atoms, 3,888 k-points) and 2.5 min (10 atoms, 576 k-points) on 16 vCPUs.", "VASP, r²SCAN ΔSCF core-level binding energy from a ground state and a core-hole run, 2 runs (3×3×3 k-mesh): 9.4 min (36 atoms) and 24 min (60 atoms) on 16 vCPUs (AMD EPYC).", "Together these used 9.9 vCPU-hours.", "Its runs, timed or not, include those on its reference."]}}